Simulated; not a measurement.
{"material": "amorphous P₀.₇Si₀.₃O₂.₃₅ on GaN", "family": "amorphous insulators on GaN and silicon carbide", "design": {"channel": "GaN", "host": "P", "guest": "Si", "share": 0.3, "nitrogen": 0}, "what": "band alignment of amorphous P₀.₇Si₀.₃O₂.₃₅ on GaN(0001)", "method": "The line-up is the mean of 10 stacks in r²SCAN, and the insulator's edges are the median of 5 vibrating cells in dielectric-dependent PBE0. All were quenched with the learned potential PET-MAD. The channel's edges are HSE06's, with spin–orbit coupling. The code is our DFT code, but for the channel's lattice and spin–orbit shift and the permittivity, which are VASP's. The interfaces are abrupt, with no interlayer. A stack has a gap if r²SCAN gives it over 0.3 eV at its one k-point. The others are averaged in, and the barriers are unsound if they are the majority. The optical permittivity is from r²SCAN in VASP.", "check_against_measurements": {"summary": "Barriers for holes were compared with 18 photoemission values from three groups, mostly of simple oxides on GaN. A change of insulator within one group's values was 0.63 eV off, against 1.03 eV for predicting no change, but among the metal oxides alone it was hardly better than predicting no change. Barriers for electrons failed the same check (1.6 eV off, no better than no change), and oxynitrides, the interface's own dipole and the other properties are unchecked.", "properties": {"barrier for holes": {"bar": "missed, with an error in a change of 0.63 eV, where 0.5 was allowed and predicting no change gives 1.03", "least_change_taken_as_resolved": "0.65 eV"}}, "failed": {"barrier for electrons": "an error in a change of 1.63 eV, against a bar of 0.50 and 1.60 for predicting no change"}}, "known_limit": "Against 12 measured cases on GaN and SiC, ten of this method's conduction edges were within about 0.8 eV, as often high as low. MgO's was about 3 eV too low, and that of an oxide of Al and Ti 1.5 eV too high. So a change in the barrier for electrons between insulators was no better than predicting none.", "caveats": ["By our own rule, a cell is partly crystallised if its cations' strongest Bragg peak is over half a perfect crystal's. Glassy ones have 0.15 to 0.4 of it, and some lie between.", "The hybrid's gaps of these glasses can miss those of real films by about 2 eV either way. Silica's is 9.9 eV against a measured 8.9 (Afanas'ev and Stesmans, 2000), and MgO's barriers on GaN are 2.3 eV for holes and 0.1 for electrons, against a measured 1.2 and 2.8 (Supardan and colleagues, 2019)."], "percent_of_stacks_with_a_gap": 40.0, "channel_gap_ev": 3.154, "values": {"electron_barrier_ev": null, "hole_barrier_ev": null, "insulator_gap_ev": 9.712, "density_g_cm3": 1.936, "optical_permittivity": 1.97}, "standard_errors_of_sampling": {"electron_barrier_ev": 0.247, "hole_barrier_ev": 0.288, "insulator_gap_ev": 0.262, "density_g_cm3": 0.071, "optical_permittivity": 0.047}, "partly_crystallised_but_counted_with_the_rest": {"stacks": "0 of 10", "cells_of_the_glass": "0 of 5"}, "definitions": "The barrier for holes is the channel's valence edge less the insulator's, and that for electrons is the insulator's conduction edge less the channel's. By our own rule, the glass's valence edge passes over one filled level for every 20 anions, which in oxides usually puts it 0.2 to 0.7 eV under the highest, and with nitrogen can put it further. Its conduction edge passes over up to as many empty levels that are spread over fewer than ten atoms.", "notes_on_the_results": {"why_null": "Most of this design's stacks have no gap, so charge can cross their interfaces and pin the line-up. The mean barriers are left null, as are those of each stack with no gap."}, "run_times": ["r²SCAN and HSE06 on the channel's crystal in our DFT code (4 atoms): 11 s on 16 vCPUs (Intel Xeon).", "melt, quench and vibrations of the glass with PET-MAD, 6 runs (114 atoms): 2,326 to 2,442 s each on 4 vCPUs (AMD EPYC).", "r²SCAN relaxation of the glass in our DFT code, 5 runs (114 atoms): 423 to 877 s each on 16 vCPUs (AMD EPYC, Intel Xeon).", "levels of the glass in our DFT code, once with HSE06 and twice with dielectric-dependent PBE0, 5 runs (114 atoms): 280 to 1,039 s each on 16 vCPUs (AMD EPYC, Intel Xeon).", "r²SCAN relaxation of the glass in our DFT code, with no result: 3,830 s on 16 vCPUs (AMD EPYC).", "melt and quench of the insulator on the channel with PET-MAD, 10 runs (291 atoms): 1,271 to 1,742 s each on 16 vCPUs (AMD EPYC).", "r²SCAN relaxation of the stack in our DFT code, 10 runs (381 atoms): 767 to 1,424 s each on 16 vCPUs (Intel Xeon)."]}